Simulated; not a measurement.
{"formula": "Y2IrCuC", "space_group": "P4/mmm", "property": "orbital make-up of the electronic states", "method": {"name": "r²SCAN, with Löwdin's projections of the states", "program": "our DFT code", "known_error": "In our tests on 61 crystals, our DFT code and VASP agreed within 0.05 eV on a centre and 1 point on a share nine times in ten, but another choice of orbitals often changes a share by 10 to 60% of itself, and typically moves a centre by 0.1 eV, or by 0.3 for an early metal's d and 0.7 for a metal's p."}, "notes": ["Our DFT code projects the states on free atoms' orbitals, made orthogonal by Löwdin's method, and our own script averages over energy, so counts and shares are approximate.", "A shell's centre is the mean energy of the middle 80% of its filled states, over all its element's atoms, and its marks are the means around their 10% and 90% points. Its count includes its share of the bonds, so a formally empty shell has one too.", "Energies are from the Fermi level, and states are counted down to −12 eV, or −17 for Y 4d and C 2p. A shell may have gaps between its marks, so its centre is a mean and needn't be a level. Weight in a distant band can pull a mark far out, and the centre too.", "Densities of states are of both spins, and are converged to about 5%, except beside narrow peaks and in dips. Those at the Fermi level are averaged over about 0.1 eV, so beside a steep edge they take in its tail.", "The rest of the states lies in shells that aren't named, such as most elements' outer s, or in no orbital, as between the atoms. Most metals' empty p shells aren't projected on, so their neighbours' counts and shares take in part of that weight.", "The d shell of Y is wide enough to take in part of the neighbours' states, so its weight in the filled states and at the Fermi level can be too high.", "These states are calculated without spin–orbit coupling, which would split Ir 5d."], "values": {"filled_shells": {"Y 4d": {"electrons_per_atom": 2.1, "centre_eV": -2.56, "lower_mark_eV": -6.4, "upper_mark_eV": -0.5}, "Ir 5d": {"electrons_per_atom": 7.5, "centre_eV": -3.4, "lower_mark_eV": -5.8, "upper_mark_eV": -1.7}, "Cu 3d": {"electrons_per_atom": 9.8, "centre_eV": -2.72, "lower_mark_eV": -3.1, "upper_mark_eV": -2.2}, "C 2p": {"electrons_per_atom": 3.3, "centre_eV": -4.25, "lower_mark_eV": -6.8, "upper_mark_eV": -1.5}}, "states_at_the_fermi_level_per_eV_per_atom": 0.29, "mean_states_per_eV_per_atom_in_ranges_from_the_fermi_level": {"−1.5 to 0 eV": 0.41, "−0.3 to 0 eV": 0.32, "0 to 0.3 eV": 0.25, "0 to 1.5 eV": 0.54}, "shares_at_the_fermi_level_percent": {"Y 4d": 48, "Ir 5d": 14, "C 2p": 5, "Cu 3d": 4, "the rest": 29}, "states_at_the_fermi_level_per_eV_per_atom_of_its_element": {"Y 4d": 0.35, "Ir 5d": 0.2, "Cu 3d": 0.054, "C 2p": 0.067}}, "structure": {"cell": {"a": 4.954, "c": 3.823}, "sites": [["Y", "2e", 0, 0.5, 0.5], ["Ir", "1a", 0, 0, 0], ["Cu", "1c", 0.5, 0.5, 0], ["C", "1b", 0, 0, 0.5]], "relaxed_in": "r²SCAN", "starting_structure": "a calculated one from the Alexandria database"}, "ground_state": {"method": "r²SCAN", "program": "our DFT code", "energy_above_hull_meV_per_atom": 44, "magnetic_order": "none"}, "notes_on_the_results": {"notes": ["Within 1.5 eV of the Fermi level the density of states, per eV and atom and averaged over about 0.1 eV, is highest (0.88) at the upper end of that range. Within 1.5 eV of the Fermi level it is lowest (0.24) at +0.20 eV."]}, "run_times": {"this_property": ["Our DFT code, r²SCAN single point with density of states (5 atoms, 441 k-points, 2,873-point k-mesh for the density of states): 39 s on 4 vCPUs (Intel Xeon)."]}}